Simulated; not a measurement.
{"what": "Modifying a surface, as before an etch: added HCl, on bare Si(111), with adatoms and rest atoms (2×2)", "coverage": "9 HCl molecules in the cell, which is 5.9 per nm², or 3/4 for each (1×1) cell of the unreconstructed face", "series": "The coverage changes, through 1, 3, 6, 9 and 12 in the cell.", "method": "Plane-wave PAW DFT in our DFT code, with a smooth cutoff centred on 570 eV, a Γ-centred 3×3 mesh, a dipole correction, and Gaussian smearing of 0.02 eV, extrapolated to zero. Slabs and gases were relaxed in r²SCAN+rVV10. RPBE, rev-vdW-DF2 and HSE06 are single points on the r²SCAN+rVV10 structures and lattice, and of those only rev-vdW-DF2 has dispersion. The cell keeps the untreated lattice, so a modified layer can be strained. Energies have no zero-point, thermal or spin–orbit terms, and none is a barrier. Each slab's energy had a search for lower electronic states, spin-polarised ones included (a lighter one in HSE06). Each gas is the lowest of a few shapes, in each functional's own lowest spin, which needn't be the measured ground state.", "starting_surface": "H₁₂Si₇₅, over 153.5 Å². The slab was cut from the bulk crystal, with 3 bilayers, adatoms on T4 sites and an H-capped back. The lowest bilayer and its H are held. The (2×2) pattern is a model of the real face's larger 7×7 reconstruction.", "search": "Basin hopping with short anneals, on the learned potentials PET-MAD-XS and PET-MAD-S (1.6), which have no spin, tried 19,789 structures, with the added atoms on the surface, in its bonds and beneath it. From the lowest, 200 more were tried on another learned potential. The lowest structures at a neighbouring coverage (after a further search) and with other added elements were also tried here, first on a learned potential. The surface's own atoms could move, but none was added or lost. A structure didn't count if a molecule had come off (but for a hydride that hydrogen bonds hold), if two like added atoms had bonded, if one lay among the held atoms, or if it stood over 6 Å above the starting top. DFT calculated 20 of them and relaxed 13, with PET-MAD-S choosing the optimiser's steps. The lowest in this cell needn't be the real surface's form, nor one that it can reach.", "known_errors": "This kind's check against measurements passed for structures, and missed for energies and levels. In r²SCAN+rVV10, 25 bond lengths of adatoms on metals, Si and Ge were off by a mean 1.3% (0.03 Å), and the commonest site was right in all 30 layers, though for I on Ni(100) the lowest structure was a rebuilt one, and not the measured overlayer. It overbound H, O, Cl and I on metals by a mean 12% of the bond to the free atom (0.41 eV in 14 cases, against a mark of 8%), and by 28% in the four with a halogen. On those 14, rev-vdW-DF2 erred by 12% and RPBE by 5%. They take the lowest calculated coverage, which can be below the measured one. In r²SCAN+rVV10, eight changes of a work function, ionisation energy or electron affinity were off by a mean 38% (0.51 eV, against a mark of 25%), and 11 of 12 measured signs were right. The largest error was 87% (2.6 eV), for O on diamond, where the search found a rebuilt layer that the real surface needn't have. No binding energy was checked on a semiconductor. Against nine measured enthalpies of reactions among main-group gases, the bare electronic energies were off by a mean 2% (0.16 eV) in r²SCAN+rVV10, 8% in RPBE, 5% in rev-vdW-DF2 and 2% in HSE06. Against four of tungsten's fluorides, which also lack spin–orbit coupling, r²SCAN+rVV10 overbound by a mean 7% (0.9 eV). Removal energies haven't been checked against measurements, and aren't etch rates. They can jump by several eV between coverages, with how well the hole heals. Of about 1,600 whose remaining atoms another calculation also reached, a fifth were over 10% lower with the rest in its lowest known form. RPBE's removal energies can be far below the others'. In one test each on Si, TiN and HfO₂, relaxing the slabs in RPBE at its own volume raised them by 1, 5 and 19% (up to 0.65 eV), which closed under a fifth of that difference. A second search, twice as hard and from another seed, ended over 0.05 eV a cell above or below the first in 3 of 78 plain overlayers, and in 33 of 76 rebuilt layers. Those 33 differed by a median 3% of the mean reaction energy (0.04 eV), and four by over 10%. On the same structures and one k-point, VASP differed from our DFT code by a mean 0.7% in both 173 reaction energies (0.01 eV) and 100 removal energies (0.03 eV). Lower structures can still have been missed. A rebuilt layer's shift of levels depends on the structure that its search ended in, which all the methods share. In 76 such layers a second search moved it by a mean 22% (0.24 eV) in r²SCAN+rVV10, and by up to 2 eV, with a change of sign. It moved 78 plain overlayers' shifts by a mean 4%, and seven of those by 0.05 to 0.5 eV.", "lowest_structure_in_r²SCAN+rVV10": "Back bonds broken in the cell: 9. Added atoms that lie beneath a neighbour: 0. Atoms other than H, N, O, S and halogens that lie over 1.2 Å from the starting places that they best match: 3 Si (up to 2.5 Å). Still whole: 0 of the 9 HCl.", "reaction_energies_eV (negative is downhill)": [{"reaction": "HCl(g) → HCl(surface, split or whole)", "mean_from_the_starting_surface": {"r²SCAN+rVV10": -2.33, "RPBE": -1.74, "rev-vdW-DF2": -2.13, "HSE06": -2.16}, "methods_on_its_sign": "they agree", "mean_from_6_to_9_in_the_cell": {"r²SCAN+rVV10": -1.49, "RPBE": -1.02, "rev-vdW-DF2": -1.37, "HSE06": -1.3}}], "taking_off_an_atom": {"about": "The energy to take one atom of the surface into the gas, alone or with ligands from within 5 Å. PET-MAD-S ranked up to 12 unlike atoms that have enough within that reach, mostly with only their own and the nearest others, and DFT relaxed what the easiest of those left behind. That had no further search, so each value is an upper bound on its reaction's energy in this cell. A lone atom was taken from a modified site. Bonds and moves are net changes, since a like atom can drop into the hole. Only these products were tried.", "from_this_surface": [{"leaves_as": "SiCl₃(g)", "its_unpaired_electrons_in_r²SCAN+rVV10": 1, "energy_eV": {"r²SCAN+rVV10": 3.1, "RPBE": 2.12, "rev-vdW-DF2": 3.13, "HSE06": 2.67}, "methods_on_the_sign": "they agree", "bonds_cut": {"Si–Si": 1}, "its_ligands": "It had 3 of its 3 ligands already.", "atoms_tried": 3, "largest_move_of_the_rest_Å": 0.11}, {"leaves_as": "SiCl₂(g)", "its_unpaired_electrons_in_r²SCAN+rVV10": 0, "energy_eV": {"r²SCAN+rVV10": 2.06, "RPBE": 1.0, "rev-vdW-DF2": 1.75, "HSE06": 1.55}, "methods_on_the_sign": "they agree", "bonds_cut": {"Si–Si": 1, "Si–Cl": 1}, "net_bonds_gained_by_the_rest": {"Si–Cl": 1}, "its_ligands": "It had 2 of its 2 ligands already.", "atoms_tried": 5, "largest_move_of_the_rest_Å": 2.19}], "from_the_starting_surface": [{"leaves_as": "Si(g)", "its_unpaired_electrons_in_r²SCAN+rVV10": 2, "energy_eV": {"r²SCAN+rVV10": 5.23, "RPBE": 4.85, "rev-vdW-DF2": 5.2, "HSE06": 5.11}, "methods_on_the_sign": "they agree", "bonds_cut": {"Si–Si": 4}, "atoms_tried": 5, "largest_move_of_the_rest_Å": 0.53}]}, "the_modified_layer": {"about": "All in r²SCAN+rVV10, as means over each group. For the surface's own atoms, two numbers are the values before and after the modification. Bonds are judged by distance. A back bond joins two of the starting surface's atoms, other than H and terminal groups, and counts as broken once it's 25% longer or another atom has gone into it. ICOHP (more negative for a stronger covalent bond, and not a bond energy) and the bond order ICOBI come from our DFT code's own, still provisional projection, and compare only between bonds of the same elements. Bader's charges are left out where their basins are in doubt. Löwdin's depend on the projection, and show only trends.", "added_atoms": [{"atoms": "9 Cl, bonded to 1 Si", "height_over_those_Å": 0.77, "Bader_charge_e": -0.76, "Löwdin_charge_e": -0.21, "Cl–Si": {"length_Å": 2.048, "ICOHP_eV": -7.27, "ICOBI": 0.89}}, {"atoms": "9 H, bonded to 1 Si", "height_over_those_Å": 1.48, "Bader_charge_e": -0.65, "Löwdin_charge_e": -0.04, "H–Si": {"length_Å": 1.486, "ICOHP_eV": -6.06, "ICOBI": 0.94}}], "lowest_and_highest_added_atom_over_the_starting_top_Å": [0.28, 1.92], "mean_distance_to_the_nearest_like_added_atom_Å": {"H": 3.7, "Cl": 3.29}, "the_surface's_atoms": [{"atoms": "3 Si, bonded to 3 Cl of the added atoms", "rise_Å": 1.15, "Bader_charge_e": [0.13, 1.9], "change_of_Löwdin_charge_e": 0.77, "back_bonds_an_atom": {"before": 4.0, "kept": 1.0, "broken": 3.0}, "kept_back_bonds": {"to": "Si", "length_Å": [2.47, 2.35], "ICOHP_eV": [-4.28, -5.57], "ICOBI": [0.852, 0.869]}}, {"atoms": "9 Si, bonded to 1 H of the added atoms", "rise_Å": -0.11, "Bader_charge_e": [0.03, 0.74], "change_of_Löwdin_charge_e": 0.16, "back_bonds_an_atom": {"before": 3.7, "kept": 3.0, "broken": 0.7}, "kept_back_bonds": {"to": "Si", "length_Å": [2.383, 2.344], "ICOHP_eV": [-5.18, -5.57], "ICOBI": [0.904, 0.935]}}], "broken_back_bonds_in_the_cell": 9}, "levels_eV": {"about": "The edges are the highest filled and lowest empty levels on the mesh, from the vacuum over the top face. The whole slab's are often states of its untreated back, so the upper half's take only levels with a third or more of their weight above about the starting slab's middle, and can jump by 1 eV or more as a level crosses that share. They are a thin slab's, which may be surface states, and aren't the bulk's ionisation energy or electron affinity.", "edges": {"r²SCAN+rVV10": {"before": {"whole_slab": [-5.07, -4.35], "upper_half": [-5.07, -4.35]}, "after": {"whole_slab": [-5.51, -4.21], "upper_half": [-5.51, -4.21]}}, "HSE06": {"before": {"whole_slab": [-5.21, -4.15], "upper_half": [-5.21, -4.15]}, "after": {"whole_slab": [-5.79, -4.08], "upper_half": [-5.79, -4.08]}}}, "rise_of_the_vacuum_level_over_the_held_atoms'_potential": {"r²SCAN+rVV10": 0.34, "RPBE": 0.39, "rev-vdW-DF2": 0.4, "HSE06": 0.46}}, "other_structures": {"others_that_r²SCAN+rVV10_relaxed_to_within_0.01_to_0.2_eV_a_cell": 4}, "structure": {"about": "Relaxed in r²SCAN+rVV10, in Cartesian Å, and without its 60 deepest atoms.", "cell": [[13.315, 0.0, 0.0], [-6.657, 11.531, 0.0], [0.0, 0.0, 29.0]], "added": ["Cl 3.17 6.05 13.65", "Cl -3.48 9.89 13.65", "Cl 9.83 2.20 13.65", "Cl 3.17 1.65 13.65", "Cl 3.17 9.34 13.65", "Cl 9.83 5.49 13.65", "Cl -6.34 11.53 13.65", "Cl 0.32 7.69 13.65", "Cl 6.98 3.85 13.65", "H 8.80 7.69 12.01", "H 2.14 3.85 12.01", "H 5.59 1.85 12.01", "H -1.07 2.00 12.01", "H -1.06 9.68 12.01", "H 5.59 9.54 12.01", "H -1.07 5.69 12.01", "H 8.79 0.00 12.01", "H 5.59 5.84 12.01"], "others": ["Si 2.22 0.00 12.88", "Si 2.22 7.69 12.88", "Si 8.88 3.85 12.88", "Si 2.22 0.00 10.53", "Si 2.22 7.69 10.53", "Si 8.88 3.85 10.53", "Si 8.87 7.69 10.53", "Si 2.21 3.85 10.53", "Si 5.56 1.91 10.53", "Si -1.10 1.93 10.53", "Si 5.56 9.60 10.53", "Si -1.10 5.76 10.53", "Si -1.10 9.62 10.53", "Si 8.87 0.00 10.53", "Si 5.56 5.78 10.53", "Si -2.22 7.69 9.80", "Si 4.44 3.85 9.80", "Si 11.10 0.00 9.80", "Si -5.55 9.61 9.76", "Si 1.11 1.93 9.76", "Si 1.11 5.77 9.76", "Si 7.77 1.92 9.76", "Si 7.77 5.77 9.76", "Si 1.11 9.61 9.76", "Si 4.44 0.00 9.76", "Si -2.21 3.85 9.76", "Si 4.44 7.69 9.76"]}, "second_code": {"method": "r²SCAN+rVV10 single points on the same structures, in our DFT code and in VASP (600 eV), in eV. Both use one k-point, so they compare the codes and aren't converged values.", "HCl(g) → HCl(surface, split or whole)": {"our DFT code": -2.33, "VASP": -2.34}, "taking off SiCl₃(g)": {"our DFT code": 3.11, "VASP": 3.13}}, "run_times": ["r²SCAN+rVV10 relaxation of the starting surface in our DFT code, with other functionals' single points (87 atoms): 509 s on 16 vCPUs (AMD EPYC).", "r²SCAN+rVV10 relaxations of a gas in our DFT code, with other functionals' single points, 4 runs (1 to 4 atoms): 291 to 470 s each on 8 vCPUs (AMD EPYC).", "r²SCAN+rVV10 relaxations with the treatment undone, in our DFT code (87 atoms): 365 s on 16 vCPUs (AMD EPYC 9755).", "r²SCAN+rVV10 relaxations of the surfaces that products leave behind, in our DFT code, with other functionals' single points, 2 runs (86 to 101 atoms): 1,273 to 2,957 s each on 16 vCPUs (AMD EPYC, Intel Xeon).", "HSE06 single points in our DFT code, from r²SCAN+rVV10's states, 2 runs (87 to 105 atoms): 68 to 92 s each on one H100.", "basin hopping on the learned potentials PET-MAD-XS and PET-MAD-S (1.6), 3 runs (105 atoms): 2,581 to 3,917 s each on 16 vCPUs (AMD EPYC).", "relaxations with a learned potential, and not DFT, 3 runs (105 atoms): 1 to 16 s each on one shared H100.", "r²SCAN+rVV10 relaxations of a coverage's candidates in our DFT code, with other functionals' single points (105 atoms): 2,091 s on 16 vCPUs (AMD EPYC).", "a look for atoms to remove, on the learned potential PET-MAD-S (1.6): 62 s on 16 vCPUs (Intel Xeon).", "single point with r²SCAN+rVV10 in our DFT code, 3 runs (87 to 105 atoms): 63 to 74 s each on 16 vCPUs (AMD EPYC, Intel Xeon)."]}